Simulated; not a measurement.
{"material": "amorphous Ta₀.₈Ti₀.₂O₂.₄ on Si", "family": "amorphous insulators on silicon, germanium and other cubic channels", "design": {"channel": "Si", "host": "Ta", "guest": "Ti", "share": 0.2, "nitrogen": 0}, "what": "one cell of amorphous Ta₀.₈Ti₀.₂O₂.₄", "formula": "Ta24Ti6O72", "method": "Quenched from the melt with the learned potential PET-MAD, which also gave the vibrations, and relaxed with its cell in r²SCAN (our DFT code). The gap with vibrations is from one snapshot, so its difference from the gap at rest is noisy. A gap is at Γ. It passes over one filled level for every 20 anions, and up to as many empty ones that are spread over fewer than ten atoms. The optical permittivity is from r²SCAN in VASP.", "check_against_measurements": {"summary": "This method failed its check, against internal photoemission from one group on 12 channels and photoemission from seven groups on silicon. Between channels, a change in the insulator's conduction edge over the channel's valence edge was 0.68 eV off (root mean square), where 0.5 was allowed and predicting no change gives 0.70. A change of insulator was 0.69 eV off for electrons, against 0.64, and 0.87 for holes, against 0.92. Without silica, both were about twice as far off as predicting no change. Against internal photoemission, the conduction edges of insulators other than silica lay 0.5 eV too low on silicon, on average, and 0.5 eV too high on germanium. Barriers for holes were 0.7 eV too high on average, and Al₂O₃'s and HfO₂'s on silicon 0.9 to 2.3 eV too high. Nine of the alloy channels weren't compared, SiGe among them. The channel's gap, which the barrier for electrons subtracts, is unchecked, as are the density, the permittivity and the bonds.", "properties": {}}, "caveats": ["By our own rule, a cell is partly crystallised if its cations' strongest Bragg peak is over half a perfect crystal's. Glassy ones have 0.15 to 0.4 of it, and some lie between.", "The hybrid's gaps of these glasses can miss those of real films by about 2 eV either way. Silica's is 9.9 eV against a measured 8.9 (Afanas'ev and Stesmans, 2000)."], "quench_ps": 14.1, "partly_crystallised": false, "density_g_cm3": 6.189, "optical_permittivity_zz": 3.934, "gap_ev": {"r2scan": 3.683, "hse06": 4.605, "dielectric_dependent_pbe0": 5.41, "dielectric_dependent_pbe0_with_vibrations": 5.107}, "cations": {"Ta": {"anions_around": 5.625, "median_bond_angstrom": 1.947}, "Ti": {"anions_around": 4.833, "median_bond_angstrom": 1.857}}, "largest_force_left_ev_angstrom": 0.04, "structure_from_learned_potential": {"lattice_angstrom": [[11.609, 0.0, 0.0], [0.0, 11.609, 0.0], [0.0, 0.0, 11.609]], "sites_fractional": [["O", 0.0081, 0.8032, 0.5026], ["O", 0.0545, 0.8478, 0.0179], ["O", 0.5207, 0.5163, 0.9986], ["O", 0.5743, 0.341, 0.1613], ["Ta", 0.4086, 0.8336, 0.4321], ["Ti", 0.0348, 0.5489, 0.2736], ["O", 0.3162, 0.366, 0.638], ["Ta", 0.3732, 0.2444, 0.5473], ["O", 0.1449, 0.6384, 0.618], ["O", 0.7054, 0.3856, 0.9313], ["Ta", 0.7796, 0.2261, 0.9139], ["O", 0.4538, 0.019, 0.7973], ["O", 0.8964, 0.9779, 0.6137], ["O", 0.3252, 0.5488, 0.5021], ["O", 0.7374, 0.192, 0.6779], ["Ta", 0.9082, 0.9618, 0.7756], ["Ta", 0.5289, 0.2924, 0.325], ["Ta", 0.6796, 0.7839, 0.7998], ["O", 0.0326, 0.1819, 0.69], ["Ta", 0.956, 0.7012, 0.9611], ["O", 0.0185, 0.6476, 0.1112], ["O", 0.0658, 0.9777, 0.7909], ["O", 0.4863, 0.0486, 0.0293], ["Ta", 0.5103, 0.0123, 0.1869], ["O", 0.71, 0.725, 0.2863], ["O", 0.4179, 0.1863, 0.3961], ["O", 0.2188, 0.4979, 0.7542], ["O", 0.858, 0.789, 0.0956], ["O", 0.6495, 0.9237, 0.1423], ["O", 0.4004, 0.2693, 0.9855], ["O", 0.3375, 0.7217, 0.6817], ["O", 0.8589, 0.0803, 0.8645], ["O", 0.5694, 0.1416, 0.2499], ["Ta", 0.7266, 0.5652, 0.3036], ["O", 0.3732, 0.3369, 0.2321], ["O", 0.49, 0.8959, 0.3076], ["O", 0.6859, 0.7361, 0.9607], ["O", 0.8579, 0.5782, 0.9404], ["O", 0.1331, 0.9235, 0.2063], ["O", 0.4859, 0.1893, 0.6486], ["O", 0.1209, 0.4301, 0.2249], ["Ta", 0.7464, 0.1563, 0.5072], ["Ta", 0.6918, 0.537, 0.9573], ["Ta", 0.2254, 0.6518, 0.78], ["O", 0.0911, 0.544, 0.4269], ["O", 0.3032, 0.9701, 0.4175], ["O", 0.4607, 0.885, 0.577], ["Ti", 0.4748, 0.5392, 0.4706], ["O", 0.8804, 0.2519, 0.5266], ["Ta", 0.7176, 0.5689, 0.6272], ["Ti", 0.2121, 0.8819, 0.9926], ["O", 0.563, 0.5338, 0.6009], ["O", 0.073, 0.7104, 0.301], ["O", 0.3409, 0.6258, 0.899], ["O", 0.6695, 0.5936, 0.8015], ["O", 0.9181, 0.88, 0.2993], ["O", 0.7419, 0.7306, 0.655], ["O", 0.2635, 0.1621, 0.8147], ["Ta", 0.3822, 0.8741, 0.7221], ["Ta", 0.9464, 0.9479, 0.4509], ["O", 0.8815, 0.5145, 0.2817], ["O", 0.0752, 0.027, 0.4159], ["O", 0.0804, 0.6729, 0.8631], ["Ta", 0.3946, 0.6524, 0.0478], ["O", 0.2667, 0.026, 0.9875], ["O", 0.0515, 0.4064, 0.624], ["O", 0.8158, 0.4486, 0.6608], ["O", 0.8203, 0.0502, 0.411], ["Ta", 0.4457, 0.3869, 0.0826], ["O", 0.4874, 0.689, 0.4186], ["O", 0.2414, 0.1519, 0.5713], ["O", 0.1752, 0.1865, 0.2731], ["O", 0.2608, 0.7596, 0.4307], ["O", 0.4613, 0.3735, 0.4603], ["O", 0.3457, 0.0336, 0.2047], ["O", 0.8746, 0.8122, 0.8461], ["Ti", 0.1227, 0.7013, 0.4703], ["O", 0.2216, 0.3499, 0.4467], ["O", 0.6985, 0.9456, 0.7684], ["Ta", 0.1998, 0.469, 0.5816], ["O", 0.6279, 0.164, 0.8667], ["Ti", 0.3851, 0.1111, 0.9265], ["O", 0.6384, 0.0451, 0.5629], ["O", 0.292, 0.7745, 0.0812], ["O", 0.2527, 0.954, 0.6698], ["O", 0.5249, 0.7248, 0.1129], ["O", 0.5235, 0.7966, 0.7956], ["Ta", 0.2152, 0.0306, 0.3012], ["Ta", 0.6881, 0.7709, 0.1272], ["Ti", 0.2214, 0.3316, 0.2952], ["Ta", 0.604, 0.0917, 0.7209], ["O", 0.2643, 0.8302, 0.8566], ["Ta", 0.9297, 0.3143, 0.67], ["O", 0.7535, 0.5807, 0.4666], ["O", 0.588, 0.4809, 0.3322], ["O", 0.6623, 0.2608, 0.4167], ["O", 0.8072, 0.2113, 0.0594], ["O", 0.3444, 0.5227, 0.1258], ["Ta", 0.0103, 0.8113, 0.1868], ["O", 0.71, 0.5775, 0.1254], ["Ta", 0.1701, 0.0957, 0.709], ["O", 0.8999, 0.3092, 0.8306]]}, "structure_after_r2scan": {"lattice_angstrom": [[11.367, 0.005, 0.064], [0.005, 11.828, 0.074], [0.064, 0.074, 11.538]], "sites_fractional": [["O", 0.0035, 0.7968, 0.503], ["O", 0.055, 0.8484, 0.0175], ["O", 0.5181, 0.516, 0.9996], ["O", 0.571, 0.3405, 0.1582], ["Ta", 0.4142, 0.8317, 0.4314], ["Ti", 0.0364, 0.5497, 0.2723], ["O", 0.311, 0.3648, 0.639], ["Ta", 0.3729, 0.2473, 0.5499], ["O", 0.1408, 0.6355, 0.6186], ["O", 0.7082, 0.3858, 0.9395], ["Ta", 0.7811, 0.2264, 0.9223], ["O", 0.4603, 0.0192, 0.793], ["O", 0.9001, 0.9757, 0.617], ["O", 0.3218, 0.5469, 0.4973], ["O", 0.7527, 0.1938, 0.6733], ["Ta", 0.9063, 0.9651, 0.7811], ["Ta", 0.5278, 0.2928, 0.3229], ["Ta", 0.683, 0.785, 0.7992], ["O", 0.0263, 0.1786, 0.6908], ["Ta", 0.9564, 0.7013, 0.9631], ["O", 0.023, 0.648, 0.11], ["O", 0.0677, 0.9793, 0.7974], ["O", 0.4941, 0.0521, 0.0267], ["Ta", 0.5163, 0.0157, 0.186], ["O", 0.7085, 0.7244, 0.286], ["O", 0.4147, 0.1896, 0.3964], ["O", 0.2241, 0.5013, 0.7535], ["O", 0.8594, 0.7858, 0.0961], ["O", 0.6533, 0.9224, 0.1364], ["O", 0.3952, 0.2679, 0.9871], ["O", 0.3373, 0.7282, 0.6739], ["O", 0.8568, 0.0801, 0.8733], ["O", 0.5725, 0.1427, 0.2508], ["Ta", 0.7234, 0.5668, 0.3038], ["O", 0.3673, 0.3383, 0.2331], ["O", 0.4962, 0.8959, 0.3054], ["O", 0.6869, 0.7345, 0.9602], ["O", 0.8614, 0.5783, 0.9385], ["O", 0.1355, 0.9233, 0.2081], ["O", 0.4892, 0.195, 0.6518], ["O", 0.1166, 0.4272, 0.2261], ["Ta", 0.7547, 0.1623, 0.5002], ["Ta", 0.6927, 0.5351, 0.9598], ["Ta", 0.2277, 0.653, 0.7746], ["O", 0.0897, 0.5449, 0.4274], ["O", 0.3078, 0.9675, 0.4173], ["O", 0.4689, 0.8843, 0.5744], ["Ti", 0.4745, 0.538, 0.4693], ["O", 0.8896, 0.2566, 0.5145], ["Ta", 0.711, 0.5663, 0.6314], ["Ti", 0.2139, 0.8817, 0.9894], ["O", 0.5542, 0.5303, 0.6072], ["O", 0.0747, 0.7086, 0.3], ["O", 0.3453, 0.6308, 0.8943], ["O", 0.6674, 0.5935, 0.8044], ["O", 0.9167, 0.877, 0.3001], ["O", 0.7396, 0.7277, 0.6547], ["O", 0.2646, 0.1599, 0.8121], ["Ta", 0.3843, 0.8766, 0.7202], ["Ta", 0.9436, 0.942, 0.4537], ["O", 0.8809, 0.5163, 0.2838], ["O", 0.077, 0.0174, 0.4221], ["O", 0.0829, 0.6775, 0.8616], ["Ta", 0.3908, 0.649, 0.0466], ["O", 0.2716, 0.024, 0.9873], ["O", 0.0462, 0.4037, 0.6292], ["O", 0.807, 0.4433, 0.6601], ["O", 0.8239, 0.0513, 0.4083], ["Ta", 0.4389, 0.3862, 0.0812], ["O", 0.491, 0.6872, 0.42], ["O", 0.2395, 0.1534, 0.568], ["O", 0.1703, 0.1821, 0.2794], ["O", 0.2627, 0.7596, 0.429], ["O", 0.4618, 0.3728, 0.4606], ["O", 0.3495, 0.0359, 0.2039], ["O", 0.8749, 0.8151, 0.8477], ["Ti", 0.1223, 0.6994, 0.4687], ["O", 0.2158, 0.3516, 0.4485], ["O", 0.7022, 0.9463, 0.769], ["Ta", 0.194, 0.4686, 0.5831], ["O", 0.6281, 0.1713, 0.8639], ["Ti", 0.3883, 0.1128, 0.9264], ["O", 0.6425, 0.0545, 0.5631], ["O", 0.286, 0.7707, 0.0786], ["O", 0.2551, 0.9587, 0.6664], ["O", 0.5206, 0.7232, 0.1144], ["O", 0.5232, 0.7994, 0.7977], ["Ta", 0.2164, 0.0292, 0.3035], ["Ta", 0.6846, 0.7705, 0.127], ["Ti", 0.2134, 0.3265, 0.2984], ["Ta", 0.607, 0.0945, 0.721], ["O", 0.2684, 0.8324, 0.8528], ["Ta", 0.9207, 0.3085, 0.6696], ["O", 0.7441, 0.5804, 0.4683], ["O", 0.5827, 0.4812, 0.3271], ["O", 0.666, 0.2656, 0.4118], ["O", 0.8065, 0.21, 0.0687], ["O", 0.3343, 0.5208, 0.1218], ["Ta", 0.0125, 0.8115, 0.1879], ["O", 0.7094, 0.5784, 0.1258], ["Ta", 0.1689, 0.0956, 0.7079], ["O", 0.9004, 0.3068, 0.834]]}, "run_times": ["r²SCAN and HSE06 on the channel's crystal in our DFT code (8 atoms): 26 s on 16 vCPUs (Intel Xeon).", "melt, quench and vibrations of the glass with PET-MAD, 6 runs (102 atoms): 1,696 to 1,771 s each on 4 vCPUs (AMD EPYC).", "r²SCAN relaxation of the glass in our DFT code, 6 runs (102 atoms): 335 to 1,285 s each on 16 vCPUs (AMD EPYC, Intel Xeon).", "levels of the glass in our DFT code, once with HSE06 and twice with dielectric-dependent PBE0, 6 runs (102 atoms): 290 to 463 s each on 16 vCPUs (AMD EPYC, Intel Xeon).", "melt and quench of the insulator on the channel with PET-MAD, 10 runs (206 atoms): 514 to 910 s each on 16 vCPUs (AMD EPYC, Intel Xeon).", "r²SCAN relaxation of the stack in our DFT code, 10 runs (206 atoms): 145 to 740 s each on 16 vCPUs (AMD EPYC, Intel Xeon)."]}